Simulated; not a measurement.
{"formula": "Fe2VTe3", "space_group": "P2_1/m", "property": "one free layer's structure and bands, and the energy to peel it off the crystal", "method": {"name": "r²SCAN+rVV10", "program": "dft", "known_error": "Layers with moments or a Hubbard U are all but untested against measurement, and in our tests of r²SCAN+rVV10 on others its exfoliation energies lay within the wide scatter of measurements for three crystals and 35% under the one measurement for a fourth, and of gapless layers only graphene has been compared, whose work function it put 0.3 eV too low."}, "notes": ["The layer's values leave out spin–orbit coupling.", "The free layer keeps the order of spins that it has within the crystal, and no other was tried.", "r²SCAN can give a metal moments that the real one lacks, so the layer's may be false, and so may the bands that it has with them.", "The shortest contact between the crystal's layers is Te–Te.", "The layer was relaxed with about 14 Å of vacuum between its images, keeping its symmetry, and wasn't tested for distortions or unstable vibrations. Its cell is converged to about 0.3% by its stress, with any steps made between relaxations in fixed cells.", "The space group and the ground state are the bulk crystal's, as are the sizes of the errors in the later notes, though their warnings about the method hold for the layer too.", "The remaining notes are on the crystal's structure and ground state.", "r²SCAN+rVV10 can give a metal moments that are too large, or that the real one lacks, and can choose the wrong order.", "r²SCAN puts the magnetic metals Cr, Fe and Co too low in energy beside many of their compounds, so this crystal's energy above the hull may be too high."], "caution": "The crystal's structure or ground state is in some doubt; see the notes after the results.", "values": {"exfoliation_energy_meV_per_Å2": 19.9, "exfoliation_energy_meV_per_atom": 71, "layer_band_gap_eV": 0.0, "layer_work_function_eV": 4.65, "layer_magnetic_order": "antiferromagnetic", "layer_thickness_between_outermost_nuclei_Å": 3.73, "layer_strain_when_freed_percent": {"least": -0.2, "greatest": -0.1}, "layer_spacing_in_the_crystal_Å": 6.85, "shortest_contact_between_layers_Å": 3.91}, "structure": {"free_layer": {"layer_group_in_its_standard_setting": "p2_1/m11", "cell": {"a": 3.819, "b": 22.28, "gamma": 90.0}, "columns": ["element", "x", "y", "height_Å", "moment_within_its_sphere_μB"], "atoms": [["Fe", 0.75, 0.4879, -0.676, -2.87], ["Fe", 0.75, 0.9879, -0.676, 2.87], ["Fe", 0.75, 0.2996, -0.092, -3.1], ["Fe", 0.75, 0.7996, -0.092, 3.1], ["Fe", 0.25, 0.2004, 0.092, 3.1], ["Fe", 0.25, 0.7004, 0.092, -3.1], ["Fe", 0.25, 0.0121, 0.676, 2.87], ["Fe", 0.25, 0.5121, 0.676, -2.87], ["V", 0.75, 0.1054, -0.124, -1.92], ["V", 0.75, 0.6054, -0.124, 1.92], ["V", 0.25, 0.3946, 0.124, 1.92], ["V", 0.25, 0.8946, 0.124, -1.92], ["Te", 0.25, 0.0521, -1.865, 0.05], ["Te", 0.25, 0.5521, -1.865, -0.05], ["Te", 0.75, 0.3827, -1.847, -0.09], ["Te", 0.75, 0.8828, -1.847, 0.09], ["Te", 0.75, 0.2064, -1.689, 0.04], ["Te", 0.75, 0.7064, -1.689, -0.04], ["Te", 0.25, 0.2936, 1.689, -0.04], ["Te", 0.25, 0.7936, 1.689, 0.04], ["Te", 0.25, 0.1172, 1.847, 0.09], ["Te", 0.25, 0.6172, 1.847, -0.09], ["Te", 0.75, 0.4479, 1.865, -0.05], ["Te", 0.75, 0.9479, 1.865, 0.05]], "relaxed_in": "r²SCAN+rVV10"}, "bulk_crystal": {"cell": {"a": 7.743, "b": 3.828, "c": 10.187, "beta": 104.48}, "sites": [["Fe", "2e", 0.0436, 0.25, 0.4443], ["Fe", "2e", 0.6112, 0.25, 0.0952], ["V", "2e", 0.2208, 0.25, 0.7068], ["Te", "2e", 0.5775, 0.25, 0.8338], ["Te", "2e", 0.7119, 0.25, 0.4801], ["Te", "2e", 0.9511, 0.25, 0.1772]], "relaxed_in": "r²SCAN+rVV10", "starting_structure": "a calculated one from the Alexandria database"}}, "ground_state": {"method": "r²SCAN+rVV10", "program": "dft", "energy_above_hull_meV_per_atom": 31, "magnetic_order": "antiferromagnetic"}, "notes_on_the_results": {"notes": ["The layer's bands touch or nearly do, so in this method any gap is under 0.05 eV.", "The cell given is the layer's magnetic one, with 2 times the area of its chemical cell.", "The remaining notes are on the crystal's structure and ground state.", "The ground state's bands, in r²SCAN+rVV10, touch or overlap only slightly, and that functional can close a real gap."]}, "run_times": {"this_property": ["r²SCAN+rVV10 single point, 12 runs (24 atoms, spin-polarised): from 63 s to 6.9 min (both of those: 450 k-points) on 16 vCPUs, summing to 37 min.", "r²SCAN+rVV10 relaxation in a fixed cell, 4 runs (24 atoms, 45 k-points, spin-polarised, cell with vacuum): from 47 s (5 steps) to 1.7 min (6 steps) on 16 vCPUs, summing to 5.3 min.", "r²SCAN+rVV10 single point with band energies, 3 runs (24 atoms, 45 k-points, spin-polarised, cell with vacuum): from 53 s (bands at 25 k-points) to 7.6 min (bands at 39 k-points) on 16 vCPUs, summing to 12 min.", "Together these used 14 vCPU-hours."]}}